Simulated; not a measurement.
{"formula": "Sc3Ru2PdIn3", "space_group": "P-62m", "property": "optical response and colour of a metal", "method": {"name": "r²SCAN", "program": "dft", "known_error": "In our tests on 21 metals, its reflectance near 633 nm missed the measured one by 4 percentage points in the median, but by 19 to 28 in copper, TiN and AuAl₂, and in an earlier test by 38 in VN."}, "notes": ["The spectrum is that of independent particles, without local fields or spin–orbit coupling. The free electrons' damping isn't calculated, but taken as 0.1 eV. The transitions between bands are smeared by 0.1 eV, and their lifetimes, which would smooth peaks and dips, are left out.", "A reflectance is a flat surface's at normal incidence, and the colour is that of its mirror reflection in daylight. They and ε are means over polarisations. The film is free-standing and has that mean ε, and the sunlight is AM1.5G. The sphere is far smaller than the wavelength, and a value for a range is a mean over photon energy. The dip is the lowest clear local minimum from 390 to 750 nm, and its place is only rough.", "The lowest plasmon is taken as the first energy at which ε₁ rises through zero with an ε₂ under 2, or under 5 if that zero is sharp. The strongest peak of energy loss can lie far higher. Over 8 eV ε₁ often grazes zero, so the plasmon can be many eV wide, and another zero could have counted. Its energy hasn't been tested against measurement."], "structure": {"cell": {"a": 7.604, "c": 3.398}, "sites": [["Sc", "3f", 0.3995, 0, 0], ["Ru", "2d", "1/3", "2/3", 0.5], ["Pd", "1a", 0, 0, 0], ["In", "3g", 0.7229, 0, 0.5]], "relaxed_in": "r²SCAN", "starting_structure": "a calculated one from the Alexandria database"}, "values": {"unscreened_plasma_energy_of_free_electrons_eV": 3.42, "least_unscreened_plasma_energy_over_polarisations_eV": 3.17, "polarisation_of_plasmon_and_onset": "along c", "lowest_plasmon_eV": 11.29, "interband_onset_eV": null, "reflectance_percent": {"450 nm": 52, "550 nm": 49, "633 nm": 50, "650 nm": 50}, "permittivity_at_633_nm": {"ε1": 1.7, "ε2": 17}, "dip_in_reflectance": {"wavelength_nm": 420, "reflectance_percent": 48}, "interband_ε2": {"0.5 eV": 91, "0.75 eV": 63, "1 eV": 36, "1.25 eV": 23, "1.5 eV": 15, "2 eV": 17, "3 eV": 15, "5 eV": 6.9}, "colour_CIELAB": {"L*": 76, "a*": 1, "b*": -2, "C*": 2}, "sunlight_absorbed_by_an_opaque_piece_percent": 41, "daylight_through_a_10_nm_film_percent": 26, "width_of_hyperbolic_range_eV": 0.0, "absorption_of_a_small_sphere_in_water_um2_per_um3": {"400 to 700 nm": 15, "700 to 1350 nm": 6.7}, "mean_interband_ε2_from_800_to_2500_nm": 43}, "ground_state": {"method": "r²SCAN", "program": "dft", "energy_above_hull_meV_per_atom": 72, "magnetic_order": "none"}, "notes_on_the_results": {"notes": ["The free electrons' plasma energy is 3.42 eV (3.2 across c and 3.9 along c). The plasmon is given for light polarised along c, where the crystal conducts best. That polarisation's ε₁ first rises through zero at 1.54 eV, but with an ε₂ of 15 that is too damped to count as a plasmon. The lowest zero that is sharp, or has little loss, is the plasmon at 11.29 eV.", "For light polarised along c, the ε₂ of the transitions between bands is already over 1 at 0.3 eV, the lowest energy that is looked at, so no onset is given. A clear window, in which it stays under 1 just above the plasmon, is looked for only where the plasmon lies under 5 eV.", "At 633 nm, depending on the polarisation, it reflects 49% across c and 52% along c, a contrast of 3 points.", "The absorption of a small sphere of it in water has no strong, clear peak between 0.5 and 5 eV, but rises to 77 μm² per μm³ by 5 eV. The sphere's plasmon needs ε₁ near −3.5 and a small ε₂.", "From 3.41 eV to 3.66 eV, ε₁ is negative for one polarisation and positive for another, and that is the widest of several such stretches. But to count as hyperbolic it has to be larger in size than ε₂ in both, and no such range is 0.05 eV wide. Within that stretch it comes nearest at 3.56 eV, where ε is −4.6 + 13i across c and 0.70 + 13i along c."]}, "run_times": {"this_property": ["r²SCAN single point with independent-particle optics (9 atoms, 468 k-points, 142 bands, k·p interpolation between the k-points): 1.9 min on 4 vCPUs (Intel Xeon)."]}}